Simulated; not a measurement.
{"formula": "KI", "space_group": "Fm-3m", "property": "sound speeds, the Debye temperature, and rough estimates of the thermal conductivity", "method": {"name": "Christoffel's equation for sound, starting from the crystal as relaxed in r²SCAN+D4", "program": "dft", "run_in": "r²SCAN+D4", "by_quantity": ["Debye temperature, longitudinal speed of sound, transverse speed of sound: r²SCAN+D4, from the elastic constants"], "in_general": "The elastic constants, from strained cells in the ground state's own method, give the speeds and the Debye temperature. Cahill's model gives the conductivity of a glass, and Slack's formula a rough one for the crystal, with no scattering calculated and the anharmonicity guessed from Poisson's ratio. In our test on 51 measured crystals, with r²SCAN's elastic constants, Slack's was typically off by a factor of 2.6, either way. The ground state's own program gives the stresses. Our own scripts fit the elastic constants to them, and apply the published formulas."}, "structure": {"cell": {"a": 7.054}, "sites": [["K", "4a", 0, 0, 0], ["I", "4b", 0.5, 0.5, 0.5]], "relaxed_in": "r²SCAN+D4", "starting_structure": "a measured one from the Crystallography Open Database"}, "values": {"longitudinal_sound_speed_of_a_polycrystal_in_km/s": 2.66, "shear_sound_speed_of_a_polycrystal_in_km/s": 1.48, "Debye_mean_of_the_sound_speeds_in_km/s": 1.58, "highest_sound_speed_in_any_direction_in_km/s": 3.22, "lowest_sound_speed_in_any_direction_in_km/s": 1.12, "acoustic_impedance_of_a_polycrystal_in_MRayl": 8.4, "Debye_temperature_from_the_elastic_constants_in_K": 133, "least_lattice_thermal_conductivity_at_300_K_by_Cahill's_model_in_W/(m_K)": 0.25, "lattice_thermal_conductivity_at_300_K_by_Slack's_formula_in_W/(m_K)": 1.7}, "notes_on_the_results": {"notes": ["Sound, from the elastic constants by the DFT code's r²SCAN+D4: in a polycrystal 2.66 km/s lengthwise and 1.48 in shear, from a bulk modulus of 13.0 GPa, a shear modulus of 6.9 GPa and a density of 3.14 g/cm³. Its acoustic impedance is 8.4 MRayl.", "The three waves' speeds in km/s are 3.22, 1.12 and 1.12 along a. Over all directions they range from 1.12 to 3.22.", "Debye temperature: 133 K, from a mean speed of 1.58 km/s, which is over the single crystal's directions and weights the slowest waves most.", "Cahill's model gives 0.25 W/(m K) at 300 K for the conductivity that its lattice would have as a glass, which is roughly the least that it could have.", "Slack's formula gives 1.7 W/(m K) at 300 K, for 2 atoms in the primitive cell and a Grüneisen parameter of 1.63, which is only guessed from Poisson's ratio, 0.27. No scattering of phonons was calculated.", "A scan of these strained cells with the program dftd4 found no sharp step in D4."]}, "run_times": {"this_calculation": ["r²SCAN+D4 relaxation in a fixed cell for the elastic constants, 3 runs (2 atoms, 6×6×6 k-mesh, 1 step): 4 to 5 s each on 4 vCPUs (Intel Xeon), summing to 13 s.", "dftd4, D4 dispersion coefficients under strain (2 atoms): 1 s on 4 vCPUs (AMD EPYC).", "Together these used 56 vCPU-seconds."]}}